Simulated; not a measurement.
{"formula": "Na2BaNpF8", "space_group": "I-4m2", "property": "refractive index and optical absorption", "method": {"name": "r²SCAN by independent particles, moved to HSE06's gap, without excitons, local fields, phonons or spin–orbit coupling", "program": "dft", "known_error": "We have no test on magnets, and in our tests on 54 other crystals with direct gaps over 1.2 eV, it missed the refractive index measured below the gap by 3% on average."}, "notes": ["Spin–orbit coupling, which is left out, splits a partly filled f shell, and may change the gap and this spectrum markedly.", "The onsets share the error of HSE06's gap. We have no test on such magnets, and in our tests on four magnetic dioxides of actinides HSE06 missed the measured gap by 0.3 eV on average.", "Coordinates of k are in the reciprocal axes of the conventional cell.", "The remaining notes are on the crystal's structure and ground state.", "A partly filled 5f shell has several states in r²SCAN, and a calculation can end in one that is up to 0.1 eV per atom above the lowest, with another gap and another ranking of the magnetic orders.", "The ground state's moments on neptunium are the spins alone, without the orbital moments that spin–orbit coupling brings. The real moments on neptunium, and their order, may be quite different, or they may vanish.", "r²SCAN puts the filled 5f levels of neptunium too high and the empty ones too low, so the real gap may be much wider than r²SCAN's, as it was by 1.5 to 2 eV in our tests of three dioxides.", "With spin–orbit coupling a gap in r²SCAN is usually too narrow, so it needn't be nearer the real one than the gap without.", "r²SCAN can choose the wrong magnetic order, or give one to a crystal that really has none."], "caution": "Some of these results are doubtful; see the notes after them.", "values": {"refractive_index_at_long_wavelengths": 1.48, "electronic_permittivity": 2.2, "refractive_index_at_589_nm": 1.49, "refractive_index_at_589_nm_by_polarisation": {"across c": 1.49, "along c": 1.5}, "birefringence_at_long_wavelengths": 0.007, "birefringence_at_589_nm": 0.007, "abbe_number": 81, "onset_of_direct_absorption_at_1_per_μm_eV": 6.83, "onset_above_band_gap_eV": 2.71, "onset_of_direct_absorption_at_10_per_μm_eV": 7.03, "direct_absorption_at_589_nm_per_μm": 0, "efficiency_of_an_ideal_solar_cell_0.5_μm_thick_by_direct_absorption_percent": 0.0}, "structure": {"cell": {"a": 5.657, "c": 11.598}, "sites": [["Na", "2a", 0, 0, 0], ["Na", "2c", 0, 0.5, 0.25], ["Ba", "2b", 0, 0, 0.5], ["Np", "2d", 0, 0.5, 0.75], ["F", "16j", 0.2268, 0.2598, 0.863]], "relaxed_in": "r²SCAN", "starting_structure": "a calculated one from the Alexandria database"}, "ground_state": {"method": "r²SCAN", "program": "dft", "energy_above_hull_meV_per_atom": 25, "magnetic_order": "ferromagnetic", "kind_of_order_is_decided_in_this_method": false}, "notes_on_the_results": {"notes": ["Every transition is moved up by 2.36 eV, which makes the least direct gap 4.14 eV, as in HSE06. That is also its band gap, to within 0.02 eV.", "The transition across r²SCAN's least direct gap, at the zone-boundary point k = (0.5, 0, 0.5), is forbidden or nearly so: its Kane energy 2|p|²/m is under 0.01 eV. No transition at that point up to 3.0 eV higher has a mean Kane energy of 1 eV.", "Direct absorption that is under 1 per μm, but can still matter in a thick piece, begins at the least direct gap of 4.14 eV.", "The polarisations' onsets lie close together: their spread, from where one reaches 1 per μm to where all do, is 0.01 eV.", "Up to 11 eV, the mean ε₂, smoothed by 0.1 eV, has peaks of 0.47 at 7.3 eV, 1.2 at 9.0 eV, 0.72 at 9.8 eV and 1.1 at 10.6 eV.", "The shift exceeds the gap that it corrects, so the strength of the absorption near the edge is uncertain. Where that absorption is strong, the index is uncertain too, even at long wavelengths. In a magnet one shift for all transitions is crude, and those within an ion's own shell, which colour many such crystals, are missing. With Np, spin–orbit coupling could lower the edge by anything from almost nothing to about 1.2 eV, and no value from this spectrum is corrected for that. If p, d or f levels of Np form a band edge, spin–orbit coupling mixes them, which can brighten a weak or forbidden transition, though not one that parity forbids. r²SCAN misplaces the f levels of Np, so the transitions from or to them are unreliable.", "The remaining notes are on the crystal's structure and ground state.", "The magnetic order is undecided, since the lowest states are too close to rank with confidence."]}, "run_times": {"this_property": ["HSE06 single point with band energies, 2 runs (12 atoms, 75 k-points, bands at 5 k-points, spin-polarised): 3.3 to 5.0 min each on 16 vCPUs (Intel Xeon).", "PBEsol+U single point, 2 runs (12 atoms, 16 k-points, spin-polarised): 11 to 15 s each on 4 vCPUs (Intel Xeon).", "PBEsol+U search for the lowest filling of the orbitals (12 atoms, 16 k-points, spin-polarised, light settings): 31 s on 4 vCPUs (Intel Xeon).", "r²SCAN single point with independent-particle optics, 2 runs (12 atoms, 256 k-points, spin-polarised): 1.9 min (1 k-point for the optics, 36 empty bands) and 20 min (56 empty bands, k·p interpolation between the k-points) on 4 vCPUs (Intel Xeon).", "Together these used 3.7 vCPU-hours."]}}